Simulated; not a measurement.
{"material": "amorphous SiO₂/largely crystalline HfO₂ with an oxide layer of 75% Y and 25% B", "family": "dipole layers between amorphous silica and largely crystalline hafnia", "design": {"dopant": "Y", "codopant": "B", "share": 25}, "added_cations_1e14_per_cm2": {"B": 1.81, "Y": 5.44}, "method": "Learned potentials made this structure. NEP89 quenched the two films, and PET-MAD relaxed them, and then, with every mass set to 25 u, melted the middle of the stack at 5000 K, held it at 3200 K for 4.5 ps, cooled it to 1400 K in 9 ps and then to 100 K, and relaxed it. r²SCAN at 500 eV (PAW, Γ point, dipole correction) then relaxed it for up to 12 steps, towards 0.12 eV/Å. Atoms tagged 0 stayed where the potentials put them, and those tagged 2 moved as one body. The undoped stacks' and crystalline oxides' values were calculated beforehand in the DFT code, with the same PAW files. A threshold shift is the vacuum step of a blank, which is the same stack with a layer of HfO₂, less this stack's.", "check_against_measurements": "This method missed its check: for six elements, differences between mean shifts were 0.32 V off, where 0.25 was allowed and predicting no change gives 0.44. That supports a large change's direction, and not its size. The other quantities are unchecked. No measured shift was compared for B. Measured with Y alone, in other stacks: −0.14 V for 0.1 nm of its oxide, and −0.22 V for 0.7 nm (Zheng et al., IEEE Transactions on Electron Devices, 2022).", "limits": "There is no silicon channel, gate metal or fixed charge, and the layer was put at the interface by hand. The potentials have no explicit long-range electrostatics. PET-MAD's energies favour large dipoles more than r²SCAN's do, so it probably exaggerates differences between layers. The slab's free faces can set its gap. The melt's height is fixed by an assumed volume for each oxide, which the added thickness mostly repeats.", "note": "This is one small glass. Its step scatters from glass to glass by 0.6 to 1.2 V, depending on the layer, so only the mean of many is a prediction. A state's shares are as the DFT code divides it among the atoms, and another division would give other shares.", "zero_of_the_shifts": "The blank only adds HfO₂ to HfO₂, which should shift nothing, yet its vacuum step lies 0.26 ± 0.05 V from that of the stack with no layer, for an unknown cause. So the zero of these shifts is unsure by about that much, and those from the blank were mostly more negative than the measured ones.", "threshold_shift_of_all_cells_V": {"mean": -0.289, "standard_error": 0.069, "cells": 127, "mean_from_the_stack_with_no_layer": -0.021}, "r2SCAN": {"vacuum_step_hafnia_less_silica_eV": -0.984, "slab_gap_eV": 4.195, "highest_filled_state_shares": {"O": 0.94, "Si": 0.0, "Hf": 0.05, "B": 0.0, "Y": 0.01}, "lowest_empty_state_shares": {"O": 0.44, "Si": 0.01, "Hf": 0.51, "B": 0.0, "Y": 0.04}, "threshold_shift_V": -0.311, "largest_force_left_eV_per_angstrom": 0.107, "dopants": {"B": {"effective_coordination_number": 2.96, "oxygen_bond_angstrom": 1.366, "share_of_its_oxygens_on_Si": 0.2, "share_of_its_oxygens_on_Hf": 0.6}, "Y": {"effective_coordination_number": 5.59, "oxygen_bond_angstrom": 2.284, "share_of_its_oxygens_on_Si": 0.47, "share_of_its_oxygens_on_Hf": 0.72}}, "Si_O_Si_bridges": 40, "oxygens_on_one_Si": 16, "O_O_bonds": 0}, "structure_from_the_learned_potentials": {"cell_angstrom": [10.5, 10.5, 29.0], "elements": "O O Si O O O O Si O O O Si O O O Si O Si Si O O O O O O O Si O Si Si O O O Si O O Si O Si O Si O O O O Si O O Si O Si O O O O Si O O Si O O Si Si O O Si Si O Si Si O O O O Hf O O O O O O O O O Hf Hf O Hf Hf O O Hf O Hf O O O Hf O Hf Hf O O O O O O Hf Hf O O O Hf Hf O O Hf O Hf O O Hf O O O Hf O O O O Hf Hf O Hf O O O Hf O O O O Hf Hf O B B Y Y O Y O O O Y Y O O O Y O O O O", "tags": "10001001100001100100101100100110101011111001100111110011100001001111001122121112221222121112211211212121222122111212121122221221111222112111212111111111111111111111", "positions_angstrom": [[6.528, 8.623, 10.072], [10.329, 9.98, 5.418], [3.38, 1.358, 6.121], [6.757, 5.049, 8.315], [0.985, 9.51, 9.843], [6.169, 8.656, 5.617], [4.841, 9.188, 7.8], [3.611, 8.504, 14.878], [6.386, 2.687, 16.542], [3.032, 5.545, 5.192], [8.821, 7.913, 5.494], [7.364, 7.682, 6.161], [7.902, 3.769, 6.346], [7.364, 7.326, 14.13], [2.631, 2.24, 10.151], [0.332, 0.782, 6.236], [10.494, 8.426, 7.526], [3.909, 2.183, 9.167], [10.331, 9.633, 8.615], [9.469, 2.91, 8.342], [9.066, 4.505, 10.502], [4.723, 3.605, 8.942], [3.898, 1.353, 15.747], [6.87, 0.113, 8.491], [10.488, 4.592, 6.638], [1.016, 7.548, 5.227], [10.079, 3.661, 9.622], [3.54, 8.05, 5.855], [9.413, 3.357, 6.781], [5.891, 4.22, 16.125], [8.155, 5.248, 12.832], [0.295, 0.471, 7.84], [0.045, 2.436, 10.539], [10.304, 8.426, 5.896], [4.011, 7.542, 16.23], [1.853, 0.997, 5.8], [1.63, 9.639, 11.354], [7.11, 4.941, 15.326], [7.714, 8.677, 14.966], [0.2, 0.965, 14.839], [1.448, 2.144, 11.24], [9.912, 2.078, 5.914], [6.963, 6.157, 5.857], [7.037, 2.609, 9.425], [0.815, 4.617, 9.115], [3.625, 4.202, 5.959], [1.872, 6.428, 7.358], [3.054, 7.266, 13.963], [8.128, 8.517, 10.631], [0.825, 8.726, 12.488], [6.228, 4.015, 9.43], [8.51, 9.062, 12.054], [3.558, 1.579, 7.728], [3.666, 2.724, 5.269], [4.91, 1.158, 9.951], [6.409, 9.024, 8.484], [4.797, 9.396, 14.258], [4.324, 0.111, 5.654], [2.386, 6.914, 5.874], [5.187, 4.408, 6.326], [7.48, 7.823, 7.76], [8.021, 5.848, 14.345], [4.714, 9.126, 6.198], [2.556, 3.998, 7.182], [6.615, 8.672, 16.162], [7.966, 5.42, 11.229], [6.574, 1.097, 9.784], [3.22, 9.612, 11.478], [6.7, 4.818, 6.703], [1.29, 4.928, 7.594], [5.568, 4.757, 17.672], [8.979, 9.322, 9.457], [6.376, 5.732, 23.743], [1.126, 8.486, 21.982], [3.096, 5.751, 15.708], [1.118, 5.759, 21.791], [1.574, 0.2, 17.73], [2.491, 9.512, 15.542], [2.674, 2.468, 14.204], [4.63, 8.488, 21.971], [4.628, 0.513, 21.786], [6.376, 0.482, 23.738], [6.334, 4.551, 20.152], [2.874, 5.734, 23.737], [9.879, 9.606, 22.28], [8.124, 1.769, 23.375], [3.05, 4.406, 20.107], [8.125, 7.018, 23.373], [1.113, 0.47, 19.654], [8.575, 2.18, 18.718], [1.173, 2.41, 19.412], [4.626, 1.771, 23.369], [4.625, 3.237, 21.98], [8.054, 0.529, 19.652], [6.434, 9.668, 20.104], [9.876, 8.171, 23.807], [2.999, 7.127, 19.469], [10.097, 7.244, 16.852], [6.374, 8.174, 23.794], [4.489, 5.792, 19.476], [4.626, 7.023, 23.364], [0.723, 8.116, 18.273], [6.374, 2.924, 23.804], [6.371, 1.724, 19.916], [1.122, 3.234, 21.98], [9.873, 5.729, 23.743], [8.132, 8.483, 21.982], [6.64, 8.586, 18.16], [9.871, 4.353, 22.273], [9.872, 2.922, 23.8], [8.152, 4.652, 18.206], [9.929, 4.688, 20.165], [8.147, 6.055, 19.657], [2.872, 4.354, 22.273], [7.53, 10.365, 17.855], [2.879, 8.173, 23.794], [1.764, 1.064, 15.913], [9.879, 0.481, 23.752], [4.778, 0.452, 19.648], [9.666, 7.263, 20.242], [2.873, 2.923, 23.8], [2.879, 9.606, 22.269], [8.131, 0.507, 21.795], [4.627, 5.758, 21.787], [0.235, 5.658, 17.96], [1.124, 1.77, 23.372], [2.88, 0.482, 23.736], [3.091, 5.15, 17.62], [4.922, 1.606, 13.625], [8.325, 7.418, 17.952], [2.739, 3.295, 18.398], [6.376, 4.355, 22.274], [8.122, 3.23, 21.98], [1.123, 7.02, 23.371], [4.212, 2.053, 18.587], [6.492, 4.821, 10.82], [8.123, 5.758, 21.791], [0.83, 6.483, 19.731], [4.827, 9.753, 17.972], [2.894, 10.047, 20.052], [1.121, 0.511, 21.791], [9.511, 6.0, 14.978], [6.382, 9.606, 22.269], [6.748, 3.259, 18.618], [1.461, 2.877, 16.869], [3.932, 1.881, 14.474], [2.115, 3.57, 13.554], [0.857, 6.837, 13.732], [5.942, 0.413, 15.851], [7.52, 10.183, 14.349], [9.712, 10.225, 13.412], [4.556, 4.431, 15.258], [9.347, 8.636, 15.291], [1.646, 3.369, 12.293], [10.086, 3.602, 18.208], [5.128, 10.372, 12.226], [9.857, 10.17, 20.076], [1.325, 6.898, 15.82], [8.313, 6.894, 10.688], [2.756, 8.715, 17.781], [1.178, 0.684, 11.924], [6.158, 7.013, 19.397], [6.969, 0.612, 11.238], [1.964, 4.782, 14.146]]}, "structure_after_r2SCAN": {"cell_angstrom": [10.5, 10.5, 29.0], "elements": "O O Si O O O O Si O O O Si O O O Si O Si Si O O O O O O O Si O Si Si O O O Si O O Si O Si O Si O O O O Si O O Si O Si O O O O Si O O Si O O Si Si O O Si Si O Si Si O O O O Hf O O O O O O O O O Hf Hf O Hf Hf O O Hf O Hf O O O Hf O Hf Hf O O O O O O Hf Hf O O O Hf Hf O O Hf O Hf O O Hf O O O Hf O O O O Hf Hf O Hf O O O Hf O O O O Hf Hf O B B Y Y O Y O O O Y Y O O O Y O O O O", "tags": "10001001100001100100101100100110101011111001100111110011100001001111001122121112221222121112211211212121222122111212121122221221111222112111212111111111111111111111", "positions_angstrom": [[6.516, 8.675, 10.054], [10.329, 9.98, 5.418], [3.38, 1.358, 6.121], [6.757, 5.049, 8.315], [1.01, 9.513, 9.796], [6.169, 8.656, 5.617], [4.841, 9.188, 7.8], [3.716, 8.575, 14.629], [6.483, 2.76, 16.312], [3.032, 5.545, 5.192], [8.821, 7.913, 5.494], [7.364, 7.682, 6.161], [7.902, 3.769, 6.346], [7.438, 7.372, 13.941], [2.698, 2.236, 10.144], [0.332, 0.782, 6.236], [10.494, 8.426, 7.526], [3.959, 2.165, 9.155], [10.331, 9.633, 8.615], [9.469, 2.91, 8.342], [9.075, 4.5, 10.448], [4.723, 3.605, 8.942], [4.04, 1.44, 15.475], [6.916, 0.104, 8.379], [10.488, 4.592, 6.638], [1.016, 7.548, 5.227], [10.099, 3.652, 9.602], [3.54, 8.05, 5.855], [9.413, 3.357, 6.781], [5.964, 4.282, 15.905], [8.238, 5.254, 12.73], [0.295, 0.471, 7.84], [0.073, 2.397, 10.47], [10.304, 8.426, 5.896], [4.124, 7.632, 15.983], [1.853, 0.997, 5.8], [1.72, 9.67, 11.269], [7.197, 5.032, 15.178], [7.8, 8.746, 14.728], [0.282, 1.076, 14.648], [1.477, 2.158, 11.182], [9.912, 2.078, 5.914], [6.963, 6.157, 5.857], [7.066, 2.625, 9.303], [0.835, 4.617, 9.118], [3.625, 4.202, 5.959], [1.872, 6.428, 7.358], [3.15, 7.342, 13.716], [8.128, 8.505, 10.592], [0.9, 8.774, 12.385], [6.23, 4.004, 9.41], [8.571, 8.99, 12.013], [3.558, 1.579, 7.728], [3.666, 2.724, 5.269], [5.006, 1.146, 9.882], [6.417, 9.031, 8.454], [4.928, 9.445, 14.038], [4.324, 0.111, 5.654], [2.386, 6.914, 5.874], [5.187, 4.408, 6.326], [7.48, 7.823, 7.76], [8.118, 5.92, 14.205], [4.714, 9.126, 6.198], [2.556, 3.998, 7.182], [6.714, 8.73, 15.929], [7.964, 5.413, 11.154], [6.672, 1.105, 9.67], [3.304, 9.647, 11.342], [6.7, 4.818, 6.703], [1.29, 4.928, 7.594], [5.627, 4.806, 17.45], [8.976, 9.323, 9.432], [6.513, 5.827, 23.452], [1.263, 8.581, 21.691], [3.212, 5.851, 15.462], [1.255, 5.854, 21.5], [1.701, 0.289, 17.456], [2.608, 9.603, 15.269], [2.803, 2.555, 13.94], [4.767, 8.583, 21.679], [4.766, 0.608, 21.494], [6.514, 0.577, 23.447], [6.489, 4.646, 19.879], [3.011, 5.829, 23.445], [10.016, 9.701, 21.988], [8.262, 1.864, 23.084], [3.17, 4.503, 19.828], [8.262, 7.113, 23.081], [1.247, 0.593, 19.372], [8.719, 2.279, 18.452], [1.303, 2.524, 19.11], [4.763, 1.866, 23.078], [4.762, 3.332, 21.689], [8.197, 0.627, 19.358], [6.572, 9.76, 19.814], [10.013, 8.266, 23.516], [3.151, 7.234, 19.213], [10.225, 7.372, 16.622], [6.511, 8.269, 23.503], [4.623, 5.892, 19.216], [4.763, 7.118, 23.073], [0.869, 8.212, 18.033], [6.511, 3.018, 23.512], [6.505, 1.806, 19.632], [1.259, 3.329, 21.688], [10.01, 5.824, 23.452], [8.269, 8.578, 21.691], [6.773, 8.67, 17.913], [10.008, 4.448, 21.981], [10.01, 3.016, 23.509], [8.272, 4.744, 17.912], [10.062, 4.77, 19.869], [8.302, 6.133, 19.375], [3.01, 4.449, 21.981], [7.68, 10.453, 17.564], [3.016, 8.268, 23.502], [1.899, 1.137, 15.649], [10.016, 0.576, 23.46], [4.905, 0.548, 19.366], [9.821, 7.338, 19.976], [3.01, 3.018, 23.508], [3.016, 9.701, 21.977], [8.269, 0.602, 21.503], [4.764, 5.853, 21.496], [0.323, 5.764, 17.691], [1.261, 1.865, 23.08], [3.018, 0.577, 23.445], [3.165, 5.278, 17.363], [5.018, 1.67, 13.322], [8.454, 7.519, 17.717], [2.87, 3.404, 18.115], [6.513, 4.45, 21.983], [8.26, 3.325, 21.688], [1.26, 7.115, 23.08], [4.308, 2.134, 18.325], [6.491, 4.777, 10.812], [8.26, 5.852, 21.499], [0.978, 6.562, 19.455], [4.969, 9.876, 17.676], [3.025, 10.15, 19.759], [1.258, 0.606, 21.499], [9.61, 6.08, 14.812], [6.52, 9.701, 21.978], [6.891, 3.349, 18.366], [1.611, 2.966, 16.577], [4.062, 1.957, 14.201], [2.182, 3.654, 13.372], [0.942, 6.88, 13.52], [6.067, 0.49, 15.664], [7.612, 10.267, 14.147], [9.796, 10.311, 13.254], [4.646, 4.489, 15.019], [9.429, 8.716, 15.062], [1.582, 3.44, 12.173], [10.213, 3.691, 17.881], [5.262, 10.367, 12.052], [9.999, 10.279, 19.78], [1.439, 6.997, 15.584], [8.251, 6.877, 10.563], [2.894, 8.817, 17.542], [1.26, 0.7, 11.86], [6.281, 7.096, 19.126], [7.137, 0.631, 11.098], [2.063, 4.871, 13.947]]}, "run_times": ["melt and quench of 2 cells with the learned potential PET-MAD, 64 runs (164 atoms): 1,966 to 5,581 s each on 4 vCPUs (AMD EPYC, Intel Xeon).", "r²SCAN relaxation, 127 runs (164 atoms): 121 to 955 s each on 16 vCPUs (AMD EPYC, Intel Xeon).", "HSE06 single point, 4 runs (164 atoms): 541 to 671 s each on 16 vCPUs (AMD EPYC)."]}